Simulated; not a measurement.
{"series": "O replaced by 2 Br, on a rearranged form of bare anatase TiO₂(001)", "what_changes": "the coverage", "about": "These values are gathered from the members' own records, and the series may have further members that aren't given here. A pair of members is compared in the methods that have both. The methods disagree on it if two put it in opposite orders, each by more than any stated margin, and it's otherwise too close to tell if one is within that margin. Signs are counted likewise. A percentage is null where the mean size is within the margin. Agreement between methods doesn't show that they're right.", "quantities": [{"quantity": "the mean energy of O(surface) + 2 HBr(g) → 2 Br(surface) + H₂O(g), in eV", "methods_and_checks": ["r²SCAN+rVV10, on the lowest structures that a search on learned potentials and DFT's relaxations found. A mean or a change counts from the starting surface. RPBE, rev-vdW-DF2 and HSE06 are single points on the r²SCAN+rVV10 structures and lattice, and of those only rev-vdW-DF2 has dispersion. The cell keeps the untreated lattice, so a modified layer can be strained. Energies have no zero-point, thermal or spin–orbit terms, and none is a barrier. These values haven't been checked against measurements. The starting surface is a rearranged form, which a search with nothing added found below the surface as it was first made."], "members": [{"member": "0.8 per nm², or 1/9 for each (1×1) cell of the unreconstructed face", "note": "Back bonds broken in the cell, besides those of the atoms that were exchanged: 1. Added atoms that lie beneath a neighbour: 0. Atoms other than H, N, O, S and halogens that lie over 1.2 Å from the starting places that they best match: 1 Ti (up to 2.3 Å). New bonds among the surface's own atoms: 5 Ti–O.", "r²SCAN+rVV10": -3.04, "RPBE": -1.06, "rev-vdW-DF2": -2.49, "HSE06": -2.25}, {"member": "1.6 per nm², or 2/9 for each (1×1) cell of the unreconstructed face", "note": "Back bonds broken in the cell, besides those of the atoms that were exchanged: 2. Added atoms that lie beneath a neighbour: 0. Atoms other than H, N, O, S and halogens that lie over 1.2 Å from the starting places that they best match: 1 Ti (up to 2.4 Å). New bonds among the surface's own atoms: 4 Ti–O.", "r²SCAN+rVV10": -2.28, "RPBE": -1.14, "rev-vdW-DF2": -1.92, "HSE06": -1.84}, {"member": "3.1 per nm², or 4/9 for each (1×1) cell of the unreconstructed face", "note": "Back bonds broken in the cell, besides those of the atoms that were exchanged: 1. Added atoms that lie beneath a neighbour: 1. Atoms other than H, N, O, S and halogens that lie over 1.2 Å from the starting places that they best match: 2 Ti (up to 3.5 Å). New bonds among the surface's own atoms: 4 Ti–O.", "r²SCAN+rVV10": -1.65, "RPBE": -0.67, "rev-vdW-DF2": -1.38, "HSE06": -1.22}, {"member": "5.5 per nm², or 7/9 for each (1×1) cell of the unreconstructed face", "note": "Back bonds broken in the cell, besides those of the atoms that were exchanged: 1. Added atoms that lie beneath a neighbour: 1. Atoms other than H, N, O, S and halogens that lie over 1.2 Å from the starting places that they best match: 3 Ti (up to 6.8 Å; 3 lifted by over 1.5 Å, and at most 4.0). New bonds among the surface's own atoms: 1 Ti–O.", "r²SCAN+rVV10": -1.12, "RPBE": -0.65, "rev-vdW-DF2": -0.99, "HSE06": -0.9}, {"member": "7.0 per nm², or 1 for each (1×1) cell of the unreconstructed face", "note": "Back bonds broken in the cell, besides those of the atoms that were exchanged: 0. Added atoms that lie beneath a neighbour: 3. Atoms other than H, N, O, S and halogens that lie over 1.2 Å from the starting places that they best match: 3 Ti (up to 5.4 Å; 3 lifted by over 1.5 Å, and at most 5.3). At least one group is held only by a long bond or hydrogen bond, which the counts of bonds, here and in the removals, can leave out.", "r²SCAN+rVV10": -0.93, "RPBE": -0.39, "rev-vdW-DF2": -0.81, "HSE06": -0.65}], "agreement": {"margin": 0.03, "all methods": {"on_each_member's_sign": {"agree": 5, "disagree": 0}, "on_each_pair's_order": {"agree": 8, "disagree": 1, "too_close_to_tell": 1}}, "RPBE against r²SCAN+rVV10": {"on_each_member's_sign": {"agree": 5, "disagree": 0}, "on_each_pair's_order": {"agree": 8, "disagree": 1, "too_close_to_tell": 1}, "mean_difference": 1.02, "mean_absolute_difference_as_percent_of_the_mean_size": 56.7, "mean_absolute_difference_in_changes_between_members_as_percent_of_their_mean_size": 67.3}, "rev-vdW-DF2 against r²SCAN+rVV10": {"on_each_member's_sign": {"agree": 5, "disagree": 0}, "on_each_pair's_order": {"agree": 10, "disagree": 0}, "mean_difference": 0.286, "mean_absolute_difference_as_percent_of_the_mean_size": 15.9, "mean_absolute_difference_in_changes_between_members_as_percent_of_their_mean_size": 20.3}, "HSE06 against r²SCAN+rVV10": {"on_each_member's_sign": {"agree": 5, "disagree": 0}, "on_each_pair's_order": {"agree": 10, "disagree": 0}, "mean_difference": 0.432, "mean_absolute_difference_as_percent_of_the_mean_size": 23.9, "mean_absolute_difference_in_changes_between_members_as_percent_of_their_mean_size": 24.2}}}, {"quantity": "the rise of the vacuum level over the slab's inside, in eV", "methods_and_checks": ["r²SCAN+rVV10, on the lowest structures that a search on learned potentials and DFT's relaxations found. A mean or a change counts from the starting surface. RPBE, rev-vdW-DF2 and HSE06 are single points on the r²SCAN+rVV10 structures and lattice, and of those only rev-vdW-DF2 has dispersion. The cell keeps the untreated lattice, so a modified layer can be strained. Energies have no zero-point, thermal or spin–orbit terms, and none is a barrier. These values haven't been checked against measurements. The starting surface is a rearranged form, which a search with nothing added found below the surface as it was first made. A rebuilt layer's shift of levels depends on the structure that its search ended in, which all the methods share. In 76 such layers a second search moved it by a mean 22% (0.24 eV) in r²SCAN+rVV10, and by up to 2 eV, with a change of sign. It moved 78 plain overlayers' shifts by a mean 4%, and seven of those by 0.05 to 0.5 eV."], "members": [{"member": "0.8 per nm², or 1/9 for each (1×1) cell of the unreconstructed face", "r²SCAN+rVV10": 0.52, "RPBE": 0.51, "rev-vdW-DF2": 0.47, "HSE06": 0.53}, {"member": "1.6 per nm², or 2/9 for each (1×1) cell of the unreconstructed face", "r²SCAN+rVV10": 0.95, "RPBE": 0.94, "rev-vdW-DF2": 0.85, "HSE06": 0.98}, {"member": "3.1 per nm², or 4/9 for each (1×1) cell of the unreconstructed face", "r²SCAN+rVV10": 0.9, "RPBE": 0.9, "rev-vdW-DF2": 0.76, "HSE06": 0.92}, {"member": "5.5 per nm², or 7/9 for each (1×1) cell of the unreconstructed face", "r²SCAN+rVV10": 1.32, "RPBE": 1.27, "rev-vdW-DF2": 1.12, "HSE06": 1.4}, {"member": "7.0 per nm², or 1 for each (1×1) cell of the unreconstructed face", "r²SCAN+rVV10": 0.55, "RPBE": 0.52, "rev-vdW-DF2": 0.38, "HSE06": 0.6}], "agreement": {"margin": 0.03, "all methods": {"on_each_member's_sign": {"agree": 5, "disagree": 0}, "on_each_pair's_order": {"agree": 9, "disagree": 1}}, "RPBE against r²SCAN+rVV10": {"on_each_member's_sign": {"agree": 5, "disagree": 0}, "on_each_pair's_order": {"agree": 9, "disagree": 0, "too_close_to_tell": 1}, "mean_difference": -0.02, "mean_absolute_difference_as_percent_of_the_mean_size": 2.4, "mean_absolute_difference_in_changes_between_members_as_percent_of_their_mean_size": 6.0}, "rev-vdW-DF2 against r²SCAN+rVV10": {"on_each_member's_sign": {"agree": 5, "disagree": 0}, "on_each_pair's_order": {"agree": 9, "disagree": 0, "too_close_to_tell": 1}, "mean_difference": -0.132, "mean_absolute_difference_as_percent_of_the_mean_size": 15.6, "mean_absolute_difference_in_changes_between_members_as_percent_of_their_mean_size": 18.5}, "HSE06 against r²SCAN+rVV10": {"on_each_member's_sign": {"agree": 5, "disagree": 0}, "on_each_pair's_order": {"agree": 9, "disagree": 0, "too_close_to_tell": 1}, "mean_difference": 0.038, "mean_absolute_difference_as_percent_of_the_mean_size": 4.5, "mean_absolute_difference_in_changes_between_members_as_percent_of_their_mean_size": 8.5}}}, {"quantity": "the energy to take off TiBr₄(g), in eV", "methods_and_checks": ["r²SCAN+rVV10. Each value is one local removal from the lowest structure that a search found, with ligands from within 5 Å. What stays behind was only relaxed, so a value is an upper bound, and can jump by several eV between members with the atom that was within reach and how well its hole heals. All the methods share those structures, so their agreement doesn't make such a jump a trend in etching. None has been checked against a measurement. RPBE, rev-vdW-DF2 and HSE06 are single points on the r²SCAN+rVV10 structures and lattice, and of those only rev-vdW-DF2 has dispersion. The cell keeps the untreated lattice, so a modified layer can be strained. Energies have no zero-point, thermal or spin–orbit terms, and none is a barrier."], "members": [{"member": "3.1 per nm², or 4/9 for each (1×1) cell of the unreconstructed face", "note": "Bonds cut: 3 Ti–O and 4 Ti–Br. It had 2 of its 4 ligands, and took 2 from other atoms.", "r²SCAN+rVV10": 3.53, "RPBE": 0.43, "rev-vdW-DF2": 2.9, "HSE06": 2.02}, {"member": "5.5 per nm², or 7/9 for each (1×1) cell of the unreconstructed face", "note": "Bonds cut: 1 Ti–O and 1 Ti–Br. It had 3 of its 4 ligands, and took 1 from other atoms. With the rest in its lowest known form it would be 0.72 eV in r²SCAN+rVV10.", "r²SCAN+rVV10": 0.87, "RPBE": -0.38, "rev-vdW-DF2": 0.75, "HSE06": 0.14}, {"member": "7.0 per nm², or 1 for each (1×1) cell of the unreconstructed face", "note": "Bonds cut: none. It had 4 of its 4 ligands already.", "r²SCAN+rVV10": 0.74, "RPBE": -0.48, "rev-vdW-DF2": 0.62, "HSE06": -0.02}], "agreement": {"margin": 0.03, "all methods": {"on_each_member's_sign": {"agree": 1, "disagree": 2}, "on_each_pair's_order": {"agree": 3, "disagree": 0}}, "RPBE against r²SCAN+rVV10": {"on_each_member's_sign": {"agree": 1, "disagree": 2}, "on_each_pair's_order": {"agree": 3, "disagree": 0}, "mean_difference": -1.86, "mean_absolute_difference_as_percent_of_the_mean_size": 108.4, "mean_absolute_difference_in_changes_between_members_as_percent_of_their_mean_size": 67.4}, "rev-vdW-DF2 against r²SCAN+rVV10": {"on_each_member's_sign": {"agree": 3, "disagree": 0}, "on_each_pair's_order": {"agree": 3, "disagree": 0}, "mean_difference": -0.29, "mean_absolute_difference_as_percent_of_the_mean_size": 16.9, "mean_absolute_difference_in_changes_between_members_as_percent_of_their_mean_size": 18.3}, "HSE06 against r²SCAN+rVV10": {"on_each_member's_sign": {"agree": 2, "disagree": 0, "too_close_to_tell": 1}, "on_each_pair's_order": {"agree": 3, "disagree": 0}, "mean_difference": -1.0, "mean_absolute_difference_as_percent_of_the_mean_size": 58.4, "mean_absolute_difference_in_changes_between_members_as_percent_of_their_mean_size": 28.0}}}]}